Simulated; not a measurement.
{"formula": "MgGeTeO6", "space_group": "P-31c", "property": "point defect", "of": {"defect": "Al on Mg's site"}, "method": {"name": "HSE06 supercell at one k-point, with the atoms held where r²SCAN left them after a search in PBEsol, and corrected for its size", "program": "VASP 6.6.1, with our DFT code for the band gap and the permittivities, and pydefect 0.10.1 for the correction"}, "notes": ["Charges from +1 to −1 were calculated, in a supercell of 72 atoms whose images lie 9.9 Å apart. There, at one mean-value k-point, away from Γ, VASP relaxed ten defect structures with PBEsol, and then, with r²SCAN, the best at each charge that the defect held. A relaxation stops, often at its first step in the second functional, once it is predicted to gain under 4 meV more in the first or 8 meV in the second, and that gain is counted. One that runs out of steps may have up to 50 meV left. The size correction (after Kumagai and Oba) uses a static permittivity of 7.8 to 10.6 by axis.", "VASP then ran HSE06 on three of the defect's structures and on the perfect cell, with the atoms held. Those are the states that were stable in r²SCAN or might become so, and the hybrid hasn't tested any other charge. The valence-band top is the perfect cell's highest level, moved by r²SCAN's step from its k-point to the true top, and the gap of 4.7 eV is HSE06's by our DFT code. These values leave out spin–orbit coupling, which hardly changes the ground state's gap.", "Only the nearest neighbours are listed, so longer bonds may be left out.", "The remaining notes are on the crystal's structure and ground state.", "The gap in r²SCAN is typically 20 to 30% too narrow, by our tests."], "caution": "Some of these results are doubtful; see the notes after them.", "values": {"host_band_gap_eV": 4.73, "stable_charges": null, "transition_levels": [{"charges": "+1/-1", "above_valence_band_eV": null, "below_conduction_band_eV": null}]}, "structure": {"cell": {"a": 4.969, "c": 9.096}, "sites": [["Mg", "2b", 0, 0, 0], ["Ge", "2c", "1/3", "2/3", 0.25], ["Te", "2d", "2/3", "1/3", 0.25], ["O", "12i", 0.0045, 0.359, 0.1354]], "relaxed_in": "r²SCAN", "starting_structure": "a calculated one from the Alexandria database"}, "ground_state": {"method": "r²SCAN", "program": "our DFT code", "energy_above_hull_meV_per_atom": 0, "magnetic_order": "none"}, "notes_on_the_results": {"notes": ["As the Fermi level rises through the gap, the defect's charge seems to go from +1 to −1. (+1/−1) isn't settled: at a charge of 0, the study in r²SCAN, with self-interaction taken out, traps its electron, and the hybrid binds it less than that study does, and by under 0.6 eV if at all, on a structure from that study. Whatever that state's energy, the charges +1 and −1 cross 4.46 eV above the valence-band top and 0.27 eV below the conduction-band bottom, so the donor level is at least that deep. The charge of −1 may not be stable at all, since the state at a charge of 0 may lie lower.", "Counting from the valence-band top, the study from r²SCAN's energies, in the same gap, has (+1/0) at 3.93 eV. That study's energy at a charge of 0 isn't plain r²SCAN's, whose self-interaction tends to spread a carrier. The trapped electron's energy is taken from its orbital, as calculated in the same structure without that carrier. Not all of that study's levels are settled.", "At a charge of +1, it has 6 O at 2.04 Å, where Mg had 6 O at 2.16 Å. At a charge of −1, it has 6 O at 1.80 to 2.16 Å, where Mg had 6 O at 2.16 Å.", "With self-interaction taken out, the study in r²SCAN traps an electron 0.79 eV from the conduction-band bottom, at a charge of 0. Methods can differ by half an eV or more on such a carrier, even on one structure.", "At a charge of −1 the extra electrons spread widely from each of the search's usual starting structures that settled in PBEsol, whose conduction band lies too low. So three distorted starting structures were relaxed again at a k-point where that band lies 0.46 eV higher. The lowest structure that kept those electrons localised was relaxed in r²SCAN at the usual k-point, and kept them there too.", "These further numbers aren't settled. A state at a charge of 0 isn't counted, since a carrier is bound less than in r²SCAN with its self-interaction taken out. If it is counted, then by HSE06's own states, at +1, 0 and −1, the metastable (+1/0) lies 0.17 eV below the conduction-band bottom.", "No starting structure put a second electron into the first one's distortion, so a state with two may lie lower than any here, which would deepen its level or add one.", "HSE06 often makes so wide a gap too narrow, by a few tenths of an eV or, in the widest, by over 2 eV, so levels may lie further from one edge or both than is given, and one just inside the true gap may be missed."], "on_the_method": {"known_error": "Twenty donors' levels were 0.13 eV from measured ones on average, but the eight deeper than 0.1 eV were 0.3 off and the worst 1.2."}}, "run_times": {"this_property": ["Our DFT code, r²SCAN single point (18 atoms, 75 k-points): 8 s on 4 vCPUs (Intel Xeon Platinum 8488C).", "Our DFT code, HSE06 single point with band energies (18 atoms, 32 k-points, bands at 3 k-points): 45 s on 16 vCPUs (Intel Xeon Platinum 8488C).", "Our DFT code, r²SCAN single point with band energies (18 atoms, 144 k-points, bands at 4 k-points): 15 s on 4 vCPUs (Intel Xeon 6975P-C).", "Our DFT code, r²SCAN DFPT Γ-point phonons, permittivity and Born charges with their ground state (18 atoms, 75 k-points, further k-points of its own for the field's response): 29 s on 16 vCPUs (AMD EPYC).", "pydefect, finite-size charge corrections, 15 runs: 2 to 3 s each on 4 vCPUs, summing to 32 s.", "Its runs, timed or not, include those on the perfect crystal, and the semilocal search for the defect's structures."]}}